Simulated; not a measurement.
{"formula": "LiSr2PuO6", "space_group": "P2_1/c", "property": "effective masses", "method": {"name": "r²SCAN without spin–orbit coupling or phonons, as the bare bands' conductivity masses, averaged over each edge's carriers at 300 K", "program": "The DFT code and BoltzTraP2 26.3.1"}, "notes": ["A carrier's mass is the harmonic mean over directions.", "The distance to the next band is the least at one k-point, among the states within 0.1 eV of the edge.", "The moments are held in their order, which a real crystal may have lost at 300 K. Another order, even of nearly the same energy, can halve or double a heavy mass.", "In reality an actinide's 5f bands are much changed by spin–orbit coupling and by correlation, which are left out, so the figures for any edge that is made of them are only a rough guide.", "Coordinates of k are in the reciprocal axes of the conventional cell.", "The remaining notes are on the crystal's structure and ground state.", "A partly filled 5f shell has several states in r²SCAN, and a calculation can end in one that is up to 0.1 eV per atom above the lowest, with another gap and another ranking of the magnetic orders.", "r²SCAN puts the filled 5f levels of plutonium too high and the empty ones too low, so the real gap may be much wider than r²SCAN's, as it was by 1.5 to 2 eV in our tests of three dioxides.", "With spin–orbit coupling a gap in r²SCAN is usually too narrow, so it needn't be nearer the real one than the gap without.", "r²SCAN can choose the wrong magnetic order, or give one to a crystal that really has none."], "caution": "Some of these results are doubtful; see the notes after them.", "structure": {"cell": {"a": 5.767, "b": 5.8, "c": 9.914, "beta": 125.41}, "sites": [["Li", "2a", 0, 0, 0], ["Sr", "4e", 0.2417, 0.0374, 0.7482], ["Pu", "2d", 0.5, 0, 0.5], ["O", "4e", 0.1881, 0.2016, 0.4641], ["O", "4e", 0.2606, 0.7239, 0.4601], ["O", "4e", 0.3324, 0.0183, 0.2595]], "relaxed_in": "r²SCAN", "starting_structure": "a calculated one from the Alexandria database"}, "values": {"electron_mass_mₑ": 26, "electron_masses_by_direction_mₑ": {"at 9° from a": 19, "along b": 24, "at 9° from the normal to the ab plane": 48}, "electron_density_of_states_mass_mₑ": 17, "effective_density_of_conduction_states_at_300_K_per_cm3": 1.8e+21, "conduction_bottom_at": "Γ", "distance_to_the_next_conduction_band_of_its_spin_eV": 0.0, "hole_mass_mₑ": 4.9, "hole_masses_by_direction_mₑ": {"along b": 3.2, "at 17° from c": 5.6, "at 17° from the normal to the bc plane": 8.4}, "hole_density_of_states_mass_mₑ": 7.5, "effective_density_of_valence_states_at_300_K_per_cm3": 5.2e+20, "valence_top_at": "zone-boundary point k = (0, 0.5, 0.5)", "distance_to_the_next_valence_band_of_its_spin_eV": 0.01}, "ground_state": {"method": "r²SCAN", "program": "dft", "energy_above_hull_meV_per_atom": 0, "magnetic_order": "antiferromagnetic", "kind_of_order_is_decided_in_this_method": false}, "notes_on_the_results": {"notes": ["HSE06 puts the conduction bottom at zone-boundary point k = (0.5, 0.5, −0.5), so the electrons' masses may differ from these.", "HSE06 puts the valence top at zone-boundary point k = (0.5, 0, 0), so the holes' masses may differ from these.", "The remaining notes are on the crystal's structure and ground state.", "The ground state's moments on plutonium are the spins alone, without the orbital moments that spin–orbit coupling brings. The real moments on plutonium, and their order, may be quite different, or they may vanish.", "The magnetic order is undecided, since the lowest states are too close to rank with confidence.", "The gap depends on the order: in r²SCAN and on the same k-points, another state, with a net moment of 1.0 μB per formula unit, has a gap that is 0.10 eV narrower."], "on_the_method": {"known_error": "We have no test on magnets or on bands as narrow as its electrons' and holes', whose masses depend strongly on the functional, and whose real carriers often hop as small polarons."}}, "run_times": {"this_property": ["r²SCAN single point with band energies, 5 runs (20 atoms, 150 k-points, spin-polarised): from 66 s (bands at 299 k-points) to 2.1 min (bands at 320 k-points) on 16 vCPUs, summing to 7.8 min.", "BoltzTraP2, band interpolation and Boltzmann transport (20 atoms, 28 bands, 634 irreducible k-points): 13 s on 4 vCPUs (AMD EPYC).", "Together these used 2.1 vCPU-hours."]}}